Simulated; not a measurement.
{"formula": "CaCTeO5", "space_group": "Pbca", "property": "vacancy", "of": {"defect": "Ca vacancy", "charge": 0}, "method": {"name": "r²SCAN supercell, relaxed in a fixed cell", "program": "dft", "known_error": "In 25 pure metals the vacancy's energy was 0.3 eV from the measured one on average and up to 1.1 eV off, and five vacancies other than O's in compounds with a gap were 0.2 to 1.1 eV too low; no alloy or metallic compound was checked, and of magnetic compounds only two oxides, whose O vacancies were 0.3 and 0.9 eV too high."}, "notes": ["It is in a supercell of 128 atoms that repeats every 12.7 Å.", "In the compound the chemical potential of Ca is at most its element's, and wherever it is lower, the vacancy costs less by as much.", "Only the neutral defect was calculated, though in a crystal with a gap a charged one may cost less.", "The values leave out spin–orbit coupling.", "The remaining notes are on the crystal's structure and ground state.", "The gap in r²SCAN is typically 20 to 30% too narrow, by our tests."], "caution": "Some of these results are doubtful; see the notes after them.", "values": {"formation_energy_with_its_atom_put_in_its_element_eV": 11.28, "the_same_with_no_atom_moved_eV": 12.01, "element_as": "fcc Ca (space group Fm-3m)", "change_of_net_moment_muB": 2.0}, "structure": {"cell": {"a": 6.94, "b": 11.176, "c": 10.588}, "sites": [["Ca", "8c", 0.0189, 0.1721, 0.01], ["C", "8c", 0.2353, 0.2385, 0.2439], ["Te", "8c", 0.0922, 0.5154, 0.8665], ["O", "8c", 0.0213, 0.6086, 0.0263], ["O", "8c", 0.1426, 0.1391, 0.2252], ["O", "8c", 0.1572, 0.5031, 0.4194], ["O", "8c", 0.2199, 0.7301, 0.8574], ["O", "8c", 0.2272, 0.6961, 0.6492]], "relaxed_in": "r²SCAN", "starting_structure": "a measured one from the Crystallography Open Database"}, "ground_state": {"method": "r²SCAN", "program": "dft", "energy_above_hull_meV_per_atom": 0, "magnetic_order": "none"}, "notes_on_the_results": {"notes": ["Relaxing moves the nearest atoms: 8 O by between 0.03 Å inwards and 0.36 Å outwards.", "The crystal's gap in r²SCAN is 4.48 eV, and the vacancy leaves 2.0 empty states about 0.3 eV above the valence band.", "Many real oxides, nitrides and halides trap a hole on one or two anions beside a cation's vacancy, and a functional without exact exchange tends to spread it. So such a vacancy's empty levels may lie much deeper in the gap, and nothing here shows that it is a shallow acceptor.", "A learned potential (PET-OMat) gave DFT its first guess, and found no other low minimum by pushing the atoms around this vacancy. From the undistorted crystal, DFT reached the same energy. Four further starting structures for DFT had a new bond between two of the vacancy's anions. Those gave no clearly lower form."]}, "run_times": {"this_property": ["The learned potential PET-OMat, relaxations of a supercell with a vacancy (127 atoms, 1 defect position): 3.5 min on 16 vCPUs (AMD EPYC).", "r²SCAN relaxation in a fixed cell, 13 runs (4 k-points): from 41 s (128 atoms, 6 steps) to 4.0 min (127 atoms, spin-polarised, 15 steps) on 16 vCPUs (AMD EPYC), summing to 31 min.", "r²SCAN single point, 27 runs: from 21 s (64 atoms, 32 k-points) to 3.2 min (127 atoms, 16 k-points, spin-polarised) on 16 vCPUs (AMD EPYC), summing to 31 min.", "r²SCAN single point (64 atoms, 8 k-points): 22 s on 4 vCPUs (AMD EPYC).", "Together these used 17 vCPU-hours.", "Its runs, timed or not, include those on the perfect crystal, but not any shared ones behind its element's energy."]}}